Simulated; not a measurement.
{"title": "The binding of Mo–H pairs in Cu", "host": {"structure": "face-centred cubic", "space_group": "Fm-3m (225)", "sites_in_the_supercell": 108, "its_shortest_side_Å": 10.7}, "method": "Plane-wave PAW DFT in VASP 6.6.1, at 0 K and with no zero-point energy, in one periodic supercell of the ideal crystal. The learned potential PET-MAD proposed starts, and r²SCAN relaxed them. PBEsol and RPBE are single points on those structures, scaled to each one's own volume, and might themselves prefer others. All three share r²SCAN's corrections for a denser k-mesh and for elastic images. Relaxations were at a fixed lattice, at 420 eV on a 2×2×2 shifted mesh. The pairs' began shaken, and any symmetry that they nearly ended with was then made exact. The guests' values are from final single points at 500 eV, on a 4×4×4 shifted mesh, with Gaussian smearing of 0.2 eV extrapolated to none. The denser mesh is 6×6×6 shifted, with r²SCAN's density held, so VASP warns of its stress and forces, which aren't used. The potential relaxed 33 placings of the pair, and r²SCAN 4 of those: the nearest few, and the potential's lowest. So a lower form, or a bound one further apart, can have been missed. Sites are compared without the correction for images, with a replaced atom going to the bulk. Alone, Mo was relaxed with spin. No lone moment over 0.15 μB lasted, and the pairs ran without spin. A run with spin began with a few cycles of PBEsol+U, which aren't meant to converge, so that its moments started full. No value has a U.", "definitions": "A binding energy is the total energy of the two lone guests' cells, less that of the pair's cell and the perfect one, so it's positive where they attract. It's corrected for each cell's elastic energy with its periodic images, by point dipoles in an anisotropic continuum, from r²SCAN's stresses and stiffness in all three methods. Each guest is on the site that r²SCAN found lowest for it alone, of those listed as tried, and may shift in a pair. Only the lowest place of each sort is given, and another, such as a second kind of void, can lie within 0.03 eV. The host lacks only the atoms that the guests replace. No further vacancy, antisite or third guest takes part, and nothing precipitates, though any of those may lie far lower. Spins are collinear, with no spin–orbit coupling. A relaxation volume is that by which the free crystal would swell, and a moment is that in the atom's own sphere. A guest's neighbours are the host's atoms up to 0.35 Å beyond its nearest. A lone guest's offset of under 0.1 Å from its site may only be left from a shaken start.", "lab_check": "Pairs of a substitutional and an interstitial guest missed our mark against measurements. For O with Ti, V and Ta in Nb, r²SCAN binds too weakly by 0.19, 0.14 and 0.24 eV (27, 25 and 80%), so its mean error is 37% of their mean binding, where the mark was 30%. The signs and the order are right. Those measurements (Lauf and Altstetter, Acta Metall. 27, 1979) rest on a model of trapping in alloys of a few per cent. No other host, and no interstitial but O, was checked.", "known_errors": "The cell's size is probably the largest error. Going from 108 to 256 atoms moved r²SCAN's binding energy of the closest pair by 0.004 eV (2%) for Al–Al in Cu and 0.005 (10%) for Cu–Cu in Al, but by 0.08 (48%) for Ti–O in Al, whose greatest fell by 0.06 (60%). So one of under about 0.1 eV may be the cell's, even where the methods agree. Relaxing at the coarser settings can leave 0.02 eV, which is 20% of a weak binding of 0.1 eV. In five cases, denser meshes moved r²SCAN's by up to 0.024 eV (at most 14% of a case's largest), and the other two methods', with the shared correction, by up to 0.04 (at most 42%). In two, a higher cutoff with harder datasets moved them by up to 0.008 eV (5%). Those tests moved a lone guest's relaxation volume by up to 1.3 Å³ (20%). A harder search with the same potential, from another seed, found no lower pair in 6 of 6 cases. All these tests were in Al or Cu, but for one of the self-consistent mesh in Mo. Halving the smearing moves a binding energy by 0.005 eV on average (5% of a weak one), and by up to 0.025. No second code has repeated these values.", "host's_volume_per_atom_Å³": {"r²SCAN": 11.39, "PBEsol": 11.31, "RPBE": 12.41}, "lone_guests_in_r²SCAN": {"Mo": {"site": "in place of Cu", "neighbours_Å": "12 Cu at 2.57", "off_its_site_Å": 0.0, "Bader_charge": 0.54, "moment_μB": 0.01, "relaxation_volume_Å³": 5.7, "principal_elastic_dipoles_eV": [5.8, 5.8, 5.8]}, "H": {"site": "between the sites", "other_sites_tried_eV_above_it": {"off-centre in a vacancy of Cu": 0.87}, "neighbours_Å": "6 Cu at 1.83", "Bader_charge": -0.28, "relaxation_volume_Å³": 2.7, "principal_elastic_dipoles_eV": [2.7, 2.7, 2.7]}}, "pairs": [{"distance_Å": 1.8, "binding_energy_eV": {"r²SCAN": 0.049, "PBEsol": -0.015, "RPBE": 0.13}, "of_which_the_corrections_eV": {"for_images": 0.014, "to_the_densest_mesh": 0.021}, "r²SCAN": {"shared_neighbours": 3, "change_in_relaxation_volume_Å³": 1.5, "host's_largest_move_Å": 0.16, "Mo": {"neighbours_Å": "3 Cu at 2.56, 6 Cu at 2.58, 3 Cu at 2.69", "off_its_site_Å": 0.05, "Bader_charge": 0.62}, "H": {"neighbours_Å": "3 Cu at 1.65", "Bader_charge": -0.33}}}, {"distance_Å": 1.87, "binding_energy_eV": {"r²SCAN": 0.216, "PBEsol": 0.198, "RPBE": 0.266}, "of_which_the_corrections_eV": {"for_images": 0.009, "to_the_densest_mesh": 0.026}, "r²SCAN": {"shared_neighbours": 4, "change_in_relaxation_volume_Å³": 0.4, "host's_largest_move_Å": 0.08, "Mo": {"neighbours_Å": "4 Cu at 2.56, 4 Cu at 2.58, 4 Cu at 2.64", "off_its_site_Å": 0.05, "Bader_charge": 0.57}, "H": {"neighbours_Å": "1 Cu at 1.83, 4 Cu at 1.86", "Bader_charge": -0.33}}}, {"distance_Å": 3.22, "binding_energy_eV": {"r²SCAN": -0.13, "PBEsol": -0.119, "RPBE": -0.102}, "of_which_the_corrections_eV": {"for_images": 0.008, "to_the_densest_mesh": 0.013}, "r²SCAN": {"shared_neighbours": 3, "change_in_relaxation_volume_Å³": 0.2, "host's_largest_move_Å": 0.06, "Mo": {"neighbours_Å": "3 Cu at 2.55, 6 Cu at 2.57, 3 Cu at 2.61", "off_its_site_Å": 0.05, "Bader_charge": 0.54}, "H": {"neighbours_Å": "3 Cu at 1.80, 3 Cu at 1.87", "Bader_charge": -0.26}}}, {"distance_Å": 4.04, "binding_energy_eV": {"r²SCAN": 0.049, "PBEsol": 0.044, "RPBE": 0.064}, "of_which_the_corrections_eV": {"for_images": 0.007, "to_the_densest_mesh": 0.01}, "r²SCAN": {"shared_neighbours": 1, "host's_largest_move_Å": 0.06, "Mo": {"neighbours_Å": "2 Cu at 2.56, 6 Cu at 2.57, 4 Cu at 2.58", "off_its_site_Å": 0.02, "Bader_charge": 0.55}, "H": {"neighbours_Å": "2 Cu at 1.81, 1 Cu at 1.82, 2 Cu at 1.83, 1 Cu at 1.85", "Bader_charge": -0.29}}}], "greatest_binding_energy_of_these_eV": {"r²SCAN": 0.216, "PBEsol": 0.198, "RPBE": 0.266}, "the_methods'_agreement": {"r²SCAN's_lowest_form_within_0.15_Å_of_the_closest": "attracts in r²SCAN, PBEsol and RPBE", "each_method's_lowest_form": "attracts in r²SCAN, PBEsol and RPBE", "methods_that_prefer_another_form_than_r²SCAN's_by_over_0.02_eV": "none"}, "pairing_constant": {"about": "The number of pairs over the product of the lone guests' numbers, all three counted per host atom, in a dilute solution at equilibrium. It's summed over the listed forms that bind, each by its number of orientations, and has no vibrational or magnetic entropy, so it's good only to an order of magnitude at best. It's less sure where a lone guest rattles on its site, as F does in Cu, whose 24 orientations could as well count as one. The guests may not move fast enough to reach it.", "log10_at_100_°C": {"r²SCAN": 3.7, "PBEsol": 3.5, "RPBE": 4.4}, "log10_at_400_°C": {"r²SCAN": 2.5, "PBEsol": 2.4, "RPBE": 2.9}}, "atoms_near_r²SCAN's_lowest_pair_Å": "Mo 0.00 0.00 0.00; H 0.00 0.00 1.87; Cu 0.00 0.00 3.70; Cu 1.86 0.00 1.87; Cu -1.86 0.00 1.87; Cu 0.00 1.86 1.87; Cu 0.00 -1.86 1.87; Cu 1.83 0.00 -1.79; Cu -1.83 0.00 -1.79; Cu 0.00 1.83 -1.79; Cu 0.00 -1.83 -1.79; Cu 1.82 1.82 0.04; Cu -1.82 1.82 0.04; Cu 1.82 -1.82 0.04; Cu -1.82 -1.82 0.04; Cu 1.80 1.80 3.65; Cu -1.80 1.80 3.65; Cu 1.80 -1.80 3.65; Cu -1.80 -1.80 3.65", "run_times": ["a reference's energy against its size, by r²SCAN in VASP (1 atoms): 138 s on 32 vCPUs (AMD EPYC).", "a reference's energy against its size, by PBEsol in VASP (1 atoms): 50 s on 32 vCPUs (AMD EPYC).", "a reference's energy against its size, by RPBE in VASP (1 atoms): 55 s on 32 vCPUs (AMD EPYC).", "a relaxation by r²SCAN at the quick settings, in VASP, 11 runs (108 to 109 atoms): 539 to 3,181 s each on 32 vCPUs (AMD EPYC, Intel Xeon).", "the strained host, for its stiffness, by r²SCAN in VASP, 6 runs (1 atoms): 391 to 592 s each on 32 vCPUs (AMD EPYC).", "tests of the perfect cell for a distortion and a moment, by r²SCAN in VASP (108 atoms): 4,659 s on 32 vCPUs (AMD EPYC).", "a single point by r²SCAN at the final settings, and on a denser mesh with its density held, in VASP, 8 runs (108 to 109 atoms): 1,331 to 9,519 s each on 32 vCPUs (AMD EPYC, Intel Xeon).", "a search with the learned potential PET-MAD, 6 runs: 44 to 111 s each on 8 vCPUs (AMD EPYC, Intel Xeon).", "a single point by PBEsol at the final settings, in VASP, 7 runs (108 to 109 atoms): 366 to 2,540 s each on 32 vCPUs (AMD EPYC, Intel Xeon).", "a single point by RPBE at the final settings, in VASP, 7 runs (108 to 109 atoms): 449 to 1,940 s each on 32 vCPUs (AMD EPYC, Intel Xeon)."]}